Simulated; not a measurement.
{"formula": "BaCl2·2H2O", "space_group": "P2_1/c", "property": "lattice thermal conductivity", "of": {"temperature_K": 600}, "method": {"name": "the phonons' Boltzmann equation with three-phonon, four-phonon and isotope scattering, and wave-like tunnelling between branches, on forces from r²SCAN", "program": "The DFT code, phono3py 4.13 and FourPhonon 1.3, with our own scripts for the force constants", "known_error": "In our tests near 300 K, some in PBEsol, crystals that were too anharmonic for this method or had imaginary modes came out at 0.3 to 4 times the measured value."}, "notes": ["An element's sites are numbered in the order in which the structure lists them.", "Wavevectors q are in the reciprocal axes of the conventional cell.", "The remaining notes are on the crystal's structure and ground state.", "The gap in r²SCAN is typically 20 to 30% too narrow, by our tests."], "caution": "Some of these results are doubtful; see the notes after them.", "values": {"conductivity_W_per_m_K": null}, "structure": {"cell": {"a": 6.718, "b": 10.926, "c": 9.68, "beta": 132.79}, "sites": [["Ba", "4e", 0.104, 0.2144, 0.1472], ["O", "4e", 0.3059, 0.1486, 0.5103], ["O", "4e", 0.4409, 0.6411, 0.5616], ["H", "4e", 0.2394, 0.0656, 0.4923], ["H", "4e", 0.4366, 0.6252, 0.4599], ["H", "4e", 0.4823, 0.562, 0.6237], ["H", "4e", 0.5034, 0.1378, 0.6024], ["Cl", "4e", 0.0743, 0.5812, 0.7099], ["Cl", "4e", 0.3392, 0.6036, 0.2001]], "relaxed_in": "r²SCAN", "starting_structure": "a measured one from the Crystallography Open Database"}, "ground_state": {"method": "r²SCAN", "program": "dft", "energy_above_hull_meV_per_atom": 0, "magnetic_order": "none"}, "notes_on_the_results": {"notes": ["The conductivity isn't settled, since in displacements as large as thermal motion's at 600 K the cubic forces are 30.1% of the harmonic ones, and we trust force constants of the lattice at rest only up to 30%. The fitted force constants give no imaginary phonon.", "The calculation gives its phonons a mean width of 39.4% of their frequencies, counting none as over 100%, which is too wide for the method, whose limit is 8%. That width may be the method's error, since the crystal has stiff bonds, with phonons up to 3649 cm⁻¹, and where such bonds swing, as in a molecular ion, this method can overstate four-phonon scattering. Without four-phonon scattering, whose calculated rates are unsure once they are so high, the mean width would be 6.5%. The solution itself came to 1.28 W/(m K), as a mean over directions. That and the figures below may be far off, and count as no values. In our tests, crystals that were too anharmonic mostly came out at 0.4 to 0.9 times their measured conductivities, but CuI at 4 times. The force constants were fitted to the forces in 70 randomly displaced supercells, with Born charges found by perturbation theory with r²SCAN.", "By direction, the solution came to 1.14 W/(m K) along a, 1.47 along b and 1.11 along c, and its principal values are 1.10, 1.28 and 1.47. The lowest lies 17° from c.", "The heat capacity is 2.18 MJ/(m³ K). In displacements as large as classical thermal motion's, the cubic forces are 30% of the harmonic ones. The strongest bonds set that figure, which says little of a loosely held atom. Over all the modes, most of which carry little heat, the phonons' widths are on average 39.4% of their frequencies, and would be 6.5% without four-phonon scattering. Four-phonon collisions make 51% of the scattering of those that carry the heat.", "Half of the heat is carried by phonons below 29 cm⁻¹, and nine tenths below 83, in a spectrum that reaches 3649 and whose widest gap runs from 1668 to 3420. Half is carried by free paths of over 4.1 nm, in modes that hold 0.44% of the heat capacity. Half is carried by phonons that are faster than 1.9 km/s, and half by those that live longer than 1.6 ps. These medians follow whichever modes still carry the heat, so more scattering can raise them.", "By frequency, in steps of 20 cm⁻¹ from zero, the shares of the heat are 25, 41, 13, 10, 3, 2 and 2%, with 5% above 140. By branch, counted from the lowest at each wavevector, the first 6 carry 29, 30, 9, 7, 3 and 2%, and the other 102 together 21%.", "These are the 8 modes with the largest shares of the heat on this mesh of 175 wavevectors, each with its number of equivalent wavevectors, its frequency, speed and lifetime, and their joint share: branch 2 at q = (1/7, 0, −1/5), ×2, 18 cm⁻¹, 3.0 km/s, 6.1 ps, 5.9%; branch 2 at q = (0, 1/5, 0), ×2, 12 cm⁻¹, 1.9 km/s, 13 ps, 4.1%; branch 1 at q = (1/7, 1/5, −1/5), ×4, 16 cm⁻¹, 1.6 km/s, 7.8 ps, 3.7%; branch 2 at q = (0, 1/5, 1/5), ×4, 25 cm⁻¹, 2.4 km/s, 2.6 ps, 3.0%; branch 1 at q = (1/7, 0, 0), ×2, 17 cm⁻¹, 2.2 km/s, 5.2 ps, 3.0%; branch 4 at q = (1/7, 1/5, 0), ×4, 45 cm⁻¹, 3.5 km/s, 1.2 ps, 3.0%; branch 1 at q = (1/7, 0, −1/5), ×2, 16 cm⁻¹, 2.0 km/s, 6.8 ps, 2.9%; branch 3 at q = (1/7, 1/5, −1/5), ×4, 36 cm⁻¹, 3.3 km/s, 1.5 ps, 2.8%. The modes nearest Γ also stand for the longer waves that the mesh misses, so their shares, and those of the lowest frequencies, depend on the mesh. The four-phonon rates are sampled at random, so the lifetime and share of a mode that is scattered mostly that way can be far off.", "It would be 22% higher without four-phonon scattering, the same with one isotope of each element, and the same by relaxation times, which treat every collision as resisting the flow. Tunnelling between modes gives 88% of it, or 1.1 W/(m K), which is left out of the shares of the heat above. Our own correction for the longest sound waves, which phono3py's mesh samples poorly, gives 2% of the conductivity. In grains of 100 nm, whose walls scatter every phonon, it is 1.27 W/(m K), or 99% as much. That includes 1.1 W/(m K) of tunnelling, which was calculated again with the walls' scattering added to the modes' widths. Of the heat in those grains, tunnelling aside, half is carried below 30 cm⁻¹ and nine tenths below 90, and the lowest three branches carry 66%. With tunnelling, the conductivity within such a grain is 1.13 W/(m K) along a, 1.46 along b and 1.11 along c. Tunnelling isn't calculated again for the mean values without four-phonon scattering and with one isotope of each element, but is held at 1.1 W/(m K).", "By the fitted force constants, the lowest optical mode at Γ is 37 cm⁻¹, with 83% of its kinetic energy on Ba and 12% on O; and the lowest mode of the waves that double the cell, at q = (0, 1/2, 0), is 27 cm⁻¹, with 61% of its kinetic energy on Ba, 25% on Cl (13% on Cl2 and 12% on Cl1) and 12% on O. Under 40 cm⁻¹ the fit can be off by tens of cm⁻¹, and can hide a weak instability. A mode can be low because its atoms are heavy, so these shares needn't show which atom is held most loosely.", "At 600 K its phonons are strongly damped. Heat then also shifts their frequencies, which is left out, and can change the value by a third or more. The widths and the four-phonon share may be too high, and the conductivity too low, since the crystal has stiff bonds, with phonons up to 3649 cm⁻¹, and where such bonds swing, as in a molecular ion, this method can overstate four-phonon scattering. Hydrogen's zero-point motion is large, and its effect on the force constants is left out. In our test, r²SCAN gave LiH 1.5 times its measured conductivity, and NaH 3 times a pressed pellet's.", "A separate calculation of its harmonic spectrum, by frozen waves, found no imaginary mode at its own wavevectors."]}, "run_times": {"this_property": ["Drawing of randomly displaced supercells: 4 s on 4 vCPUs (AMD EPYC).", "r²SCAN single point, 74 runs: from 4 s (108 atoms, 2 k-points) to 34 s (180 atoms, 6 k-points) on 16 vCPUs, summing to 16 min.", "r²SCAN DFPT permittivity and Born charges with their ground state (36 atoms, 24 k-points, further k-points of its own for the field's response): 26 s on 16 vCPUs (AMD EPYC).", "phono3py and FourPhonon, phonon Boltzmann transport with three-phonon scattering and randomly sampled four-phonon processes, after a fit of force constants to given forces (36 atoms, 175 three-phonon q-points): 11 min on 16 vCPUs (AMD EPYC).", "Together these used 7.4 vCPU-hours."]}}